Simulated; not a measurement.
{"formula": "Pd5SnSi", "space_group": "P4/mmm", "property": "Seebeck coefficient against doping and temperature", "of": {"carriers": "holes"}, "method": {"name": "Boltzmann equation at a constant relaxation time, on HSE06's bands with spin–orbit coupling, as our own script fitted them to its levels and r²SCAN's", "program": "The DFT code and BoltzTraP2 26.3.1", "known_error": "In our tests on five undoped semimetals at 300 K, it had the wrong sign in two, and missed the measured coefficients by 8 to 79 μV/K, while it gave another, Fe₂VAl, a false gap of about 1 eV. In later tests with the DFT code on ScAs and WSi₂, whose bands overlap by over 1 eV, it had the right signs, and missed their small coefficients by up to 7 μV/K. Our only test on a doped crystal whose bands overlap by over 0.1 eV in r²SCAN was Cu₃SbSe₄, which is really a semiconductor, and there it missed measured coefficients by up to 370 μV/K."}, "notes": ["Each mass is that of one parabolic band with as many holes and the same conductivity or Seebeck coefficient. Those are of the holes alone, and count the undoped crystal's own among them.", "The values without an axis are for grains of all orientations side by side.", "While one sign of carrier conducts, the coefficient depends on how the relaxation time changes with energy, and not on its length. The second set of values has scattering in proportion to the density of states, which in doped crystals missed measurements by more, nearly always falling short, and sometimes had the wrong sign. Among undoped semimetals it had the measured sign in CoSi, NbP, NbAs, TaAs and ScAs, but on r²SCAN's bands not in Fe₂VAl.", "Doping only moves the Fermi level in the static crystal's bands, which is crude at 10²¹ per cm³. Phonon drag and polarons are left out, and whether the crystal can be so doped or so heated isn't calculated."], "caution": "Some of these results are doubtful; see the notes after them.", "structure": {"cell": {"a": 3.972, "c": 6.944}, "sites": [["Pd", "1a", 0, 0, 0], ["Pd", "4i", 0, 0.5, 0.2957], ["Sn", "1c", 0.5, 0.5, 0], ["Si", "1b", 0, 0, 0.5]], "relaxed_in": "r²SCAN", "starting_structure": "a calculated one from the Materials Project"}, "values": {"seebeck_coefficient_microvolt_per_K": null}, "ground_state": {"method": "r²SCAN", "program": "dft", "energy_above_hull_meV_per_atom": 0, "magnetic_order": "none"}, "notes_on_the_results": {"notes": ["The fit to HSE06's levels misses by more than our check allows. The interpolation misses further points by about 20 meV, which is more than our check allows. So the figures are only a guide, and aren't counted as this crystal's values.", "The bands are r²SCAN's, corrected by a fit to HSE06's own levels at 49 k-points. Near the edges the fit misses a point that is left out of it by about 33 meV, on average.", "The bands have an overlap of 2.96 eV, against an overlap of 2.41 eV in r²SCAN with spin–orbit coupling. A narrow gap or an overlap can change much with the method, and these results with it.", "Within 0.3 eV of their top, the valence bands have maxima at Z (one valley). Valleys with a barrier of under 15 meV between them count as one.", "BoltzTraP2 interpolated the bands from 815 k-points that symmetry leaves distinct, and misses further points in and around the overlap by about 20 meV.", "If the real crystal has a gap, even HSE06 may leave it too narrow or closed, since the structure was relaxed without one, which can move the bonds that set it.", "The undoped crystal's own electrons and holes change the coefficient by 10 μV/K or more up to 10²⁰ per cm³ at 300 K, up to 10²¹ at 600 K and up to 10²¹ at 900 K, and the second set's often at heavier doping and lower temperature too. Those values hang on the overlap, and on giving electrons and holes the same relaxation time.", "The undoped values hang on the overlap, and the coefficient above all on the assumption that electrons and holes have the same relaxation time.", "The highest power factor is sought among the dopings of 10¹⁷ to 10²¹ per cm³ that give the coefficient the carriers' own sign, and leave the Fermi level within 0.5 eV of the overlap. At 300, 600 and 900 K it is still rising at one of those limits. At 300, 600 and 900 K its coefficient is under 100 μV/K in size, so the carriers' own conduction of heat would leave a poor thermoelectric."]}, "run_times": {"this_property": ["r²SCAN+SOC single point with band energies, 11 runs (7 atoms, 486 k-points): from 9 s (bands at 12 k-points) to 27 s (bands at 130 k-points) on 16 vCPUs (AMD EPYC), summing to 3.4 min.", "Gaussian-process model of a hybrid's correction to the bands, 4 runs: 1 to 2 s each on 4 vCPUs (Intel Xeon), summing to 5 s.", "HSE06+SOC single point with band energies, 4 runs (7 atoms, 75 k-points, light settings): from 2.9 min (bands at 7 k-points) to 5.8 min (bands at 12 k-points) on 16 vCPUs (AMD EPYC), summing to 18 min.", "BoltzTraP2, band interpolation and Boltzmann transport (7 atoms, 17 bands, 815 irreducible k-points): 37 s on 4 vCPUs (Intel Xeon).", "BoltzTraP2, band interpolation and search for valleys (7 atoms, 17 bands, 815 irreducible k-points): 26 s on 4 vCPUs (Intel Xeon).", "Together these used 5.8 vCPU-hours."]}}